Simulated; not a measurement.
{"formula": "Cr(SO4)2", "space_group": "C2/m", "property": "magnetic moments under pressure", "method": {"name": "r²SCAN+U+rVV10 (U = 1 eV on Cr), from cells of slightly less and more volume with the shape and atoms relaxed, at 0 K", "program": "dft", "known_error": "In our tests of r²SCAN on three strongly magnetic metals, the net moment's fall with pressure was within 12% of the measured one in two of them, but three times too small in YFe₂, and in 29 crystals whose d ln m/d ln V was 1 or more, another meta-GGA found no magnetic order in half, and typically differed by a factor of two in the rest."}, "notes": ["Its molecules, chains or layers are only weakly bound to one another, so the modulus, and any slope per GPa, is rough.", "The remaining notes are on the crystal's structure and ground state.", "r²SCAN+U+rVV10 can choose the wrong magnetic order, or give one to a crystal that really has none."], "caution": "Some of these results are doubtful; see the notes after them.", "structure": {"cell": {"a": 9.007, "b": 6.751, "c": 4.52, "beta": 98.8}, "sites": [["Cr", "2a", 0, 0, 0], ["S", "4i", 0.2009, 0, 0.6551], ["O", "4i", 0.1643, 0, 0.3218], ["O", "4i", 0.3586, 0, 0.7458], ["O", "8j", 0.1178, 0.171, 0.7761]], "relaxed_in": "r²SCAN+U+rVV10 (U = 1 eV on Cr)", "starting_structure": "a calculated one from the Alexandria database"}, "values": {"hydrostatic_bulk_modulus_GPa": 17.9}, "ground_state": {"method": "r²SCAN+U+rVV10", "program": "dft", "energy_above_hull_meV_per_atom": 120, "magnetic_order": "ferromagnetic", "kind_of_order_is_decided_in_this_method": false}, "notes_on_the_results": {"notes": ["With 2% less and more volume (steps of 0.02 in ln V), and the shape and atoms relaxed, in the same magnetic order, the pressure changes by +0.39 and −0.32 GPa, which is a bulk modulus of 17.9 GPa. Each 1% of volume changes a by 0.42%, b by 0.53% and c by 0.04%, and the angles too.", "The integral of the spin density's size, which is 0.28 μB per atom, changes by −0.28% when squeezed and by +0.25% when stretched, so d ln m/d ln V is 0.13. The net moment doesn't change.", "Its elastic constants didn't settle whether the structure is mechanically stable, and these results are for it with its symmetry kept.", "The remaining notes are on the crystal's structure and ground state.", "The crystal's relaxation moved far from the starting structure.", "The magnetic order is undecided, since the lowest states are too close to rank with confidence.", "The crystal comes out as a metal with its U, which suits insulators: a U favours moments, and an order of charges or orbitals that would open a gap can be missed."]}, "run_times": {"this_property": ["r²SCAN+U+rVV10 relaxation in a fixed cell, 9 runs (11 atoms, 720 k-points, spin-polarised): from 27 s (2 steps) to 61 s (6 steps) on 16 vCPUs (AMD EPYC), summing to 5.9 min."]}}